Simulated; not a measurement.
{"film": "amorphous Hf₂Si₂O₅N₂", "guest": "Fe", "charge": "+2", "method": "Plane-wave PAW DFT in our DFT code, at Γ, in fixed periodic cells with one added atom of the guest. Many starts were proposed by a learned potential, and r²SCAN found every structure here, with a cutoff of 330 eV, coarse grids and a held total spin. Energies are single points at those structures, with a free spin and the program's search for lower electronic states, in r²SCAN, r²SCAN+rVV10 and PBEsol at 570 eV, and in HSE06 and DD-PBE0 at 510 eV. (The cutoffs are smooth, and the program's warnings quote their upper ends, 10% higher.) Another method may prefer another site, spin or path than r²SCAN's. DD-PBE0 is PBE0 with 1/ε∞ of exact exchange, here 0.27. A full shell with a wide gap was tested for a magnetic state only in r²SCAN. There is no spin–orbit coupling, and no thermal or zero-point term. A cell's highest filled and lowest empty Kohn–Sham levels are given where they lie at the guest, shifted for its images, which can put them outside the gap.", "cells": "The film is modelled by 6 periodic cells, with no surface, which were chosen from 12 for a low energy, a wide gap and few dangling bonds. First the learned potential PET-MAD-S 1.6 quenched them from the melt at a median rate of about 70 K/ps, with springs to keep hot anions from pairing. r²SCAN, in an earlier build of our DFT code, then aged each by keeping whichever of over 100 local disturbances lowered it, and r²SCAN+rVV10 relaxed it to zero stress. This record uses 2 of them.", "check_against_measurements": "This film and charge haven't been checked. In the method's main check, which it missed, singly charged ions' barriers in SiO₂ and As₂Se₃ were about a quarter too low. Six looser comparisons were from 56% too low to 31% too high, and four disputed or doubtful measurements were missed by factors of 2 to 9.", "known_errors": "Cells' barriers scatter by a median 21% of their mean. A missed chain leaves a barrier too high, and a missed site too low. Searched twice as hard from another seed, 11 barriers under 2.8 eV moved by a mean of 7% (37% at worst). Higher ones are usually too high: 11 moved by a mean of 12% (39% at worst), mostly downwards. The RPA, at r²SCAN's structures, differed from 113 full shells' barriers by a mean of 4%, and VASP's r²SCAN from 14 barriers by 1%. In cells four times as large, 9 barriers at charge +1 moved by a mean of 1.4%, and 3 other saddles weren't found again. Real films have rarer and deeper traps, and other defects, than a few small cells do.", "film_alone": {"atoms_in_a_cell": {"Hf": 20, "N": 20, "O": 50, "Si": 20}, "density_g_per_cm3": 6.31, "r²SCAN_permittivity_at_Γ_as_a_median_of_three_cells": {"static": 11.9, "optical": 3.76}, "gap_at_Γ_eV": {"r²SCAN": 3.48, "r²SCAN+rVV10": 3.44, "PBEsol": 3.03, "HSE06": 4.38, "DD-PBE0": 5.3}}, "definitions": "A cell's barrier is the highest top on the lowest chain of hops found that takes the guest from its lowest site to a site at least 10 Å away, and counts from the lowest site. The search, in r²SCAN, pulled the guest from the low sites in many directions, ran elastic bands between some of them, converged the saddles that mattered, and relaxed to both sides of each. The other methods were run only at the first site and r²SCAN's one or two highest tops, so they can miss their own highest. It's that atom's own barrier, with no field and no other defect. The charge is the whole cell's, and the barrier has no correction for its images. The film's strain energy is that of its atoms as they stand, with the guest taken away, over the untouched film. Its lasting change compares the last site with the first, each emptied and relaxed. Two of the film's atoms count as bonded up to 0.33 Å over their covalent radii's sum, unless both are Si, Ge, B or P and they share two or more N, O or C neighbours. A bond is listed as broken or made only if their distance also changes by over 0.5 Å, and a metal's contacts with metals, Si or Ge aren't listed.", "this_charge's_mean_energy_over_the_stablest_at_mid-gap_eV": {"r²SCAN": 0.0, "HSE06": 0.0}, "mean_barrier_eV": {"r²SCAN": 2.27, "r²SCAN+rVV10": 2.29, "PBEsol": 2.07, "HSE06": 2.35, "DD-PBE0": 2.39}, "methods_spread_percent_of_r²SCAN's": 14, "methods_agree_on_the_cells'_order": true, "rates": {"about": "log₁₀ of the rate a second of such a move, from each method's mean barrier, with an assumed prefactor of 10¹³ a second, no field, and the film and the charge unchanged. An error of 0.2 eV is 1.5 powers of ten at 400 °C.", "100 °C": {"r²SCAN": -17.7, "r²SCAN+rVV10": -17.9, "PBEsol": -15.0, "HSE06": -18.7, "DD-PBE0": -19.3, "r²SCAN's_slowest_and_fastest_cells": [-21.4, -14.0]}, "400 °C": {"r²SCAN": -4.0, "r²SCAN+rVV10": -4.1, "PBEsol": -2.5, "HSE06": -4.6, "DD-PBE0": -4.9, "r²SCAN's_slowest_and_fastest_cells": [-6.1, -2.0]}}, "by_cell": {"cell 1": {"search": "6 paths that a learned potential proposed, 477 pulls (16 of them drawing together atoms of the film that had lost a bond) and 19 bands met 134 sites and 36 converged saddles, in 14,936 force calls, of which the last 3,912 gained little or nothing.", "barrier_eV": {"r²SCAN": 2.54, "r²SCAN+rVV10": 2.56, "PBEsol": 2.17, "HSE06": 2.71, "DD-PBE0": 2.76}, "r²SCAN": {"lowest_site": {"film's_bonds_changed": {"broken": {"Si–N": 1, "Si–O": 1}, "made": {"Si–N": 1, "Si–O": 1}}, "neighbours_Å": "N 1.94, O 2.04, O 2.09, N 2.31", "guest's_Bader_charge_e": 1.34, "cell's_moment_μB": 4.0, "guest's_Hirshfeld_moment_μB": 3.55, "highest_filled_level": {"over_the_film's_valence_edge_eV": 0.82, "share_on_the_guest": 0.89}, "lowest_empty_level": {"over_the_film's_valence_edge_eV": 2.55, "share_on_the_guest": 0.77}, "film's_strain_energy_eV": 2.65, "atoms_within_3.6_Å_of_the_guest_xyz": "N 0.11 -1.74 -0.84; O 0.07 1.79 0.97; O 1.54 -0.32 1.38; N -2.16 0.74 -0.37; O -0.32 1.83 -2.06; O 1.04 -0.32 -2.81; Si -1.92 1.37 -1.94; Si 0.99 -1.84 -2.25; O -2.42 -1.86 0.40; Si 1.33 -1.75 2.23; Hf -1.90 2.20 1.30; Hf 1.69 1.70 2.12; Si -3.28 -0.49 0.05; Hf -1.01 -3.23 -0.15; O -0.12 -1.45 3.07; Si 0.52 1.09 -3.24; O -1.81 0.72 2.94"}, "highest_top": {"distance_from_the_lowest_site_Å": 4.5, "film's_bonds_changed_since_then": {"broken": {"Hf–N": 1, "Hf–O": 1, "Si–N": 1, "Si–O": 1}, "made": {"Si–N": 1, "Si–O": 1}}, "neighbours_Å": "O 2.01, N 2.15, N 2.18, O 2.19, O 2.23, Hf 2.59, Hf 2.70", "guest's_Bader_charge_e": 1.28, "cell's_moment_μB": 4.0, "guest's_Hirshfeld_moment_μB": 3.49, "highest_filled_level": {"over_the_film's_valence_edge_eV": -0.07, "share_on_the_guest": 0.63}, "lowest_empty_level": {"over_the_film's_valence_edge_eV": 1.0, "share_on_the_guest": 0.81}, "film's_strain_energy_eV": 2.41, "atoms_within_3.6_Å_of_the_guest_xyz": "O -1.05 1.67 -0.39; N 2.10 0.32 0.32; N 0.74 0.04 -2.05; O -0.85 0.42 1.98; O 0.79 -1.66 1.26; Hf 1.92 -1.61 -0.66; Hf 1.34 0.07 2.34; O -1.71 -0.62 -2.20; Si -0.21 -1.28 -2.62; Hf -1.04 2.37 1.43; Hf -0.44 1.87 -2.32; O 1.13 2.18 1.86; N 0.36 -2.58 -1.71"}, "hops": [{"top_eV": 1.3, "neighbours_at_the_top_Å": "O 1.87, N 1.87, O 2.55, O 2.55", "next_site_eV": 0.57, "neighbours_there_Å": "N 1.87, O 1.94, N 2.15, O 2.20, Si 2.38", "guest_moves_Å": 2.8, "film's_largest_move_Å": 0.5, "lesser_sites_passed": 2}, {"top_eV": 2.16, "neighbours_at_the_top_Å": "O 2.06, O 2.08, N 2.27, O 2.28, N 2.35", "next_site_eV": 1.52, "neighbours_there_Å": "O 1.98, O 2.07, N 2.24, N 2.31, O 2.33", "guest_moves_Å": 2.2, "film's_largest_move_Å": 1.3}, {"top_eV": 2.54, "neighbours_at_the_top_Å": "O 2.01, N 2.15, N 2.18, O 2.19, O 2.23, Hf 2.59, Hf 2.70", "next_site_eV": 1.4, "neighbours_there_Å": "N 2.09, O 2.10, N 2.14, O 2.15, O 2.31, Hf 2.75", "guest_moves_Å": 5.9, "film's_largest_move_Å": 0.9, "lesser_sites_passed": 5}, {"top_eV": 2.23, "neighbours_at_the_top_Å": "O 1.98, O 2.05, N 2.23, N 2.23", "next_site_eV": 1.37, "neighbours_there_Å": "N 1.87, O 1.97, O 2.18, O 2.20, O 2.58", "guest_moves_Å": 2.5, "film's_largest_move_Å": 2.0, "lesser_sites_passed": 4}, {"top_eV": 2.42, "neighbours_at_the_top_Å": "N 1.87, O 1.92, O 1.99, O 2.16", "next_site_eV": 0.53, "neighbours_there_Å": "O 1.91, N 2.09, O 2.15, O 2.17", "guest_moves_Å": 3.8, "film's_largest_move_Å": 2.1, "lesser_sites_passed": 4}, {"top_eV": 1.4, "neighbours_at_the_top_Å": "O 1.85, O 1.86, O 2.08", "next_site_eV": 0.12, "neighbours_there_Å": "O 1.99, N 2.03, O 2.06, N 2.14", "guest_moves_Å": 2.9, "film's_largest_move_Å": 1.6, "lesser_sites_passed": 1}], "film's_bonds_changed_at_the_end": {"broken": {"Hf–O": 3, "Hf–N": 1, "Si–N": 1, "Si–O": 1}, "made": {"Hf–O": 4, "Si–N": 1, "Si–O": 1}}, "lasting_change_in_the_film_eV": 0.06}}, "cell 2": {"search": "201 pulls and 15 bands met 74 sites and 17 converged saddles, in 7,154 force calls, of which the last 3,786 gained little or nothing.", "barrier_eV": {"r²SCAN": 2.0, "r²SCAN+rVV10": 2.02, "PBEsol": 1.98, "HSE06": 2.0, "DD-PBE0": 2.02}, "r²SCAN": {"lowest_site": {"film's_bonds_changed": {"broken": {"Hf–O": 2}, "made": {"Hf–O": 2}}, "neighbours_Å": "O 1.87, O 1.92, O 2.02, O 2.12", "guest's_Bader_charge_e": 1.39, "cell's_moment_μB": 4.0, "guest's_Hirshfeld_moment_μB": 3.57, "highest_filled_level": {"over_the_film's_valence_edge_eV": -0.15, "share_on_the_guest": 0.8}, "lowest_empty_level": {"over_the_film's_valence_edge_eV": 1.95, "share_on_the_guest": 0.8}, "film's_strain_energy_eV": 2.79, "atoms_within_3.6_Å_of_the_guest_xyz": "O 1.43 0.56 -1.07; O -1.22 0.71 1.30; O 1.20 -1.48 0.67; O -0.91 1.66 -0.95; Hf -0.43 2.71 0.86; Si -2.18 1.55 -1.93; O 0.45 -0.49 3.25; O -2.88 0.10 -1.74; Hf 2.36 -0.89 -2.28; Hf 0.32 -3.29 0.81; O 0.72 2.17 2.56; Si -2.48 0.53 2.32; O 2.69 0.50 2.28; Si 1.37 0.82 3.22"}, "highest_top": {"distance_from_the_lowest_site_Å": 5.1, "film's_bonds_changed_since_then": {"broken": {"Hf–O": 2}, "made": {"Hf–O": 2}}, "neighbours_Å": "O 1.88, N 1.88, O 2.04, O 2.39", "guest's_Bader_charge_e": 1.27, "cell's_moment_μB": 4.0, "guest's_Hirshfeld_moment_μB": 3.44, "lowest_empty_level": {"over_the_film's_valence_edge_eV": 1.0, "share_on_the_guest": 0.69}, "film's_strain_energy_eV": 2.19, "atoms_within_3.6_Å_of_the_guest_xyz": "O 1.40 -0.33 1.21; N -0.93 0.95 -1.34; O 0.32 -2.00 -0.23; O -0.51 2.03 1.16; Si 1.80 -1.74 0.46; Hf -2.25 1.28 0.33; N -2.37 -0.43 1.46; Si -1.87 -0.26 -2.14; O -1.16 -1.74 -2.32; Hf 1.45 1.39 2.39; Si -0.83 -2.83 -1.09; O 2.87 -1.43 -0.65; Hf 0.57 2.10 -2.54; O 0.03 0.27 3.38; Si -3.08 -1.43 0.28; N -3.26 -0.22 -1.02; O 1.03 3.37 -0.56"}, "hops": [{"top_eV": 1.64, "neighbours_at_the_top_Å": "O 1.88, O 2.01, O 2.01", "next_site_eV": 1.01, "neighbours_there_Å": "O 1.94, O 1.97, O 2.05, O 2.09", "guest_moves_Å": 2.2, "film's_largest_move_Å": 0.9, "lesser_sites_passed": 2}, {"top_eV": 1.43, "neighbours_at_the_top_Å": "O 1.97, O 2.01, O 2.10, O 2.19, O 2.33, O 2.58", "next_site_eV": 1.05, "neighbours_there_Å": "O 2.02, O 2.08, O 2.18, O 2.19, O 2.19, N 2.24", "guest_moves_Å": 1.9, "film's_largest_move_Å": 0.5}, {"top_eV": 2.0, "neighbours_at_the_top_Å": "O 1.88, N 1.88, O 2.04, O 2.39", "next_site_eV": 1.23, "neighbours_there_Å": "N 1.97, O 1.99, O 2.02, O 2.05", "guest_moves_Å": 3.6, "film's_largest_move_Å": 0.5, "lesser_sites_passed": 3}, {"top_eV": 1.95, "neighbours_at_the_top_Å": "O 1.88, O 2.08, O 2.17, O 2.53", "next_site_eV": 0.63, "neighbours_there_Å": "N 1.98, O 2.01, N 2.19, O 2.30", "guest_moves_Å": 3.3, "film's_largest_move_Å": 0.4, "lesser_sites_passed": 1}, {"top_eV": 1.44, "neighbours_at_the_top_Å": "O 2.09, N 2.11, N 2.14, N 2.16", "next_site_eV": 0.43, "neighbours_there_Å": "N 1.98, N 2.18, O 2.23, N 2.26, O 2.33", "guest_moves_Å": 1.1, "film's_largest_move_Å": 1.3}, {"top_eV": 1.79, "neighbours_at_the_top_Å": "O 1.84, N 2.02, O 2.03, O 2.18, N 2.32", "next_site_eV": 1.32, "neighbours_there_Å": "O 1.87, O 2.00, O 2.03, O 2.11, N 2.26, N 2.44, Hf 2.60", "guest_moves_Å": 2.4, "film's_largest_move_Å": 1.1, "lesser_sites_passed": 1}], "film's_bonds_changed_at_the_end": {"broken": {"Hf–O": 5, "Si–N": 1, "Si–O": 1}, "made": {"Hf–N": 1, "Hf–O": 5, "Si–N": 1, "Si–O": 1}}, "lasting_change_in_the_film_eV": 0.55}}}, "doubts": ["Some of these results are doubtful; see the notes after them."], "notes_on_the_results": {"doubts": ["In cell 2 the guest leaves the film damaged, so a lower way probably exists, which may be a collective one."]}, "run_times": ["further relaxations at one charge, in r²SCAN at the searches' cutoff, in our DFT code, 2 runs (111 atoms): 153 to 185 s each on one H100.", "a stretch of the search for hops, in r²SCAN at the searches' cutoff, in our DFT code, 4 runs (111 atoms): 1,186 to 2,745 s each on one H100.", "searches for saddles and their ends with a learned potential, and not DFT, 2 runs (111 atoms): 501 to 511 s each on one shared H100.", "saddles from proposed paths, in r²SCAN at the searches' cutoff, in our DFT code (111 atoms): 295 s on one H100.", "bands that could complete a lower chain, in r²SCAN at the searches' cutoff, in our DFT code, 3 runs (111 atoms): 29 to 150 s each on one H100.", "single points in r²SCAN, with the search for lower states, in our DFT code, 8 runs (110 to 111 atoms): 151 to 2,129 s each on 8 vCPUs (AMD EPYC 9755).", "single points in r²SCAN, then r²SCAN+rVV10, then PBEsol, with the search for lower states, in our DFT code, 6 runs (111 atoms): 527 to 818 s each on 8 vCPUs (AMD EPYC 9755).", "single points in HSE06, then DD-PBE0, with the search for lower states, in our DFT code, 6 runs (111 atoms): 41 to 54 s each on one H100.", "relaxations of the film with the guest taken out, in r²SCAN at the searches' cutoff, in our DFT code, 2 runs (110 atoms): 435 to 567 s each on 4 vCPUs (AMD EPYC 9755)."]}